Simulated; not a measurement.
{"formula": "NaMnBr3", "space_group": "R-3", "property": "effective masses", "method": {"name": "r²SCAN+U+rVV10 without spin–orbit coupling or phonons, as the bare bands' conductivity masses, averaged over each edge's carriers at 300 K", "program": "The DFT code and BoltzTraP2 26.3.1"}, "notes": ["A carrier's mass is the harmonic mean over directions.", "The distance to the next band is the least at one k-point, among the states within 0.1 eV of the edge.", "The moments are held in their order, which a real crystal may have lost at 300 K. Another order, even of nearly the same energy, can halve or double a heavy mass.", "Values are capped at 50 mₑ. A heavier mass is only rough, and the interpolation's noise can make it far too light.", "These masses can depend strongly on the U, and with the same U two codes differed by a quarter in one of our tests. Real carriers in such a crystal may hop as small polarons, which are left out.", "The remaining notes are on the crystal's structure and ground state.", "In our tests on five chlorides and bromides, the gap in r²SCAN with a U was up to 1.5 eV too narrow.", "r²SCAN+U+rVV10 can choose the wrong magnetic order, or give one to a crystal that really has none."], "caution": "Some of these results are doubtful; see the notes after them.", "values": {"electron_mass_mₑ": 6.9, "electron_masses_by_direction_mₑ": {"in the ab plane": 4.7, "along c": "over 50"}, "electron_density_of_states_mass_mₑ": 12, "effective_density_of_conduction_states_at_300_K_per_cm3": 1.1e+21, "distance_to_the_next_conduction_band_of_its_spin_eV": 0.0, "hole_mass_mₑ": 5.0, "hole_masses_by_direction_mₑ": {"in the ab plane": 3.4, "along c": "over 50"}, "hole_density_of_states_mass_mₑ": 9.9, "effective_density_of_valence_states_at_300_K_per_cm3": 7.8e+20, "distance_to_the_next_valence_band_of_its_spin_eV": 0.0}, "structure": {"cell": {"a": 6.927, "c": 19.562}, "sites": [["Na", "6c", 0, 0, 0.1496], ["Mn", "6c", 0, 0, 0.3386], ["Br", "18f", 0.008, 0.3653, 0.9216]], "relaxed_in": "r²SCAN+U+rVV10 (U = 1.7 eV on Mn)", "starting_structure": "a calculated one, made by putting other elements into a structure from the Materials Project or the Crystallography Open Database and relaxing it with the learned potential PET-OMat"}, "ground_state": {"method": "r²SCAN+U+rVV10", "program": "dft", "energy_above_hull_meV_per_atom": 23, "magnetic_order": "antiferromagnetic"}, "notes_on_the_results": {"notes": ["Electrons: 4.71 mₑ in the ab plane and 140 along c, with a harmonic mean of 6.95. Their density-of-states mass, with all bands and valleys, is 12.3 mₑ. At the edge's own wavevector, the next band of its spin lies 0.09 eV higher. Among the states within 0.1 eV of the edge, that vertical distance falls to zero.", "Holes: 3.37 mₑ in the ab plane and 820 along c, with a harmonic mean of 5.05. Their density-of-states mass, with all bands and valleys, is 9.87 mₑ. At the edge's own wavevector, the next band of its spin lies 0.29 eV lower. Among the states within 0.1 eV of the edge, that vertical distance falls to zero.", "The magnetic cell is twice as large as the crystal's primitive cell. That folds the bands, so the next band can be the same one, brought from another wavevector."], "on_the_method": {"known_error": "We have no test on magnets or on bands as narrow as its electrons' and holes', whose masses depend strongly on the functional and the U, and whose real carriers often hop as small polarons."}}, "run_times": {"this_property": ["r²SCAN+U+rVV10 single point with band energies, 6 runs (20 atoms, 98 k-points, spin-polarised): from 15 s (bands at 2 k-points) to 2.8 min (bands at 164 k-points) on 16 vCPUs, summing to 9.1 min.", "BoltzTraP2, band interpolation and Boltzmann transport (20 atoms, 22 bands, 409 irreducible k-points): 7 s on 4 vCPUs (AMD EPYC).", "Together these used 2.4 vCPU-hours."]}}